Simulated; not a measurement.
{"formula": "TlInCl4", "space_group": "I4_1/amd", "property": "Bader charges", "method": {"name": "r²SCAN+rVV10, with Bader's analysis of the density", "program": "our DFT code", "known_error": "In our tests on over 100 crystals, our DFT code's and VASP's mean charges of an element differed by 0.01 e in the median, and by about 0.3 e at most, in perchlorates, where our DFT code's match a calculation with all the electrons."}, "notes": ["A Bader charge is not an oxidation state: in a salt it's usually smaller, and in an alloy it also counts how the atoms share the space.", "Our own script averages the atoms' charges, and gives any maximum of the density on a bond between two like atoms of a non-metal or metalloid to those atoms.", "The values leave out spin–orbit coupling.", "The remaining notes are on the crystal's structure and ground state.", "Without spin–orbit coupling, the gap in r²SCAN+rVV10 of a halide of Tl or Pb is typically about 10% too narrow.", "With spin–orbit coupling a gap in r²SCAN+rVV10 is usually too narrow, so it needn't be nearer the real one than the gap without."], "caution": "The crystal's structure or ground state is in some doubt; see the notes after the results.", "structure": {"origin_choice": 2, "cell": {"a": 9.977, "c": 8.402}, "sites": [["Tl", "4a", 0, 0.75, 0.125], ["In", "4b", 0, 0.25, 0.375], ["Cl", "16h", 0, 0.0622, 0.2017]], "relaxed_in": "r²SCAN+rVV10", "starting_structure": "a calculated one from the Alexandria database"}, "values": {"mean_charges_e": {"Tl": 0.8, "In": 1.68, "Cl": -0.62}, "mean_basin_volumes_Å3": {"Tl": 30.2, "In": 17.6, "Cl": 35.4}}, "ground_state": {"method": "r²SCAN+rVV10", "program": "our DFT code", "energy_above_hull_meV_per_atom": 88, "magnetic_order": "none"}, "notes_on_the_results": {"notes": ["The basins leave out 9% of the cell, where the density is under 0.001 electrons per bohr³.", "The remaining notes are on the crystal's structure and ground state.", "Another structure of this formula, one built by analogy with a form of TlGaCl₄, in space group Pnma, lies 23 meV per atom below the crystal."]}, "run_times": {"this_property": ["Our DFT code, r²SCAN+rVV10 single point with Bader charges (12 atoms, 5×5×5 k-mesh): 27 s on 4 vCPUs (Intel Xeon)."]}}